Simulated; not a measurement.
{"formula": "CdSnSb2", "space_group": "I-42d", "property": "surface energy and work function", "of": {"face": "(1 0 1)", "terminations": ["Sb, with Cd at 0.73 Å, Sb at 1.45 Å and Sn at 2.18 Å beneath it as cut", "Cd, with Sb at 0.72 Å and Sn at 1.46 Å beneath it as cut"]}, "method": {"name": "r²SCAN+rVV10 on a slab", "program": "dft", "known_error": "In our r²SCAN tests, work functions were 0.2 eV too low on average and up to 0.7 (37 faces of 16 crystals), and five elements' mean surface energies within 21% of measurement; compounds' are untested."}, "notes": ["The surface stress is rough: in our test on one face of a metal, it went from 0.8 to 1.9 N/m with the mesh and the thickness.", "The cut breaks 6.4 Cd–Sb (2.81 Å) and 2.1 Sn–Sb (2.82 Å) bonds per nm², for the two new faces together.", "The slab's two sides differ, so its energy and stress are their means, and any pair of numbers is in the order of the terminations.", "The slab is bare and stoichiometric. A learned potential (PET-OMat) chose its cut and starting positions, from which r²SCAN+rVV10 relaxed it, with its middle held. A reconstruction may have been missed, and no other thickness was tried.", "The values leave out spin–orbit coupling."], "caution": "Some of these results are doubtful; see the notes after them.", "values": {"mean_surface_energy_J_per_m2": 0.62, "work_function_eV": [4.37, 4.75], "mean_tensile_surface_stress_averaged_over_directions_N_per_m": 1.1, "outer_atoms_move_out_from_slab_middle_A": [{"Sb": -0.13}, {"Cd": -1.05}]}, "structure": {"cell": {"a": 6.531, "c": 12.904}, "sites": [["Cd", "4a", 0, 0, 0], ["Sn", "4b", 0, 0, 0.5], ["Sb", "8d", 0.2481, 0.25, 0.125]], "relaxed_in": "r²SCAN+rVV10", "starting_structure": "a calculated one from the Materials Project", "slab": {"atoms": 24, "thickness_A": 17.5, "surface_cell": {"a": 6.53, "b": 7.93, "gamma": 114.3}}}, "ground_state": {"method": "r²SCAN+rVV10", "program": "dft", "energy_above_hull_meV_per_atom": 0, "magnetic_order": "none"}, "notes_on_the_results": {"notes": ["Relaxing moves Cd atoms by up to 1.2 Å, so the values are of a face that has rearranged, and may no longer end as it was cut.", "Another cut of this face gives 0.61 J/m², as the mean of its two sides.", "Another cut of this face, which the learned potential puts about as low or lower, wasn't calculated to the end or failed a check.", "The remaining notes are on the crystal's structure and ground state.", "The ground state's bands, in r²SCAN+rVV10, touch or overlap only slightly, and that functional can close a real gap."]}, "run_times": {"this_property": ["The learned potential PET-OMat, first guess at the structure, which DFT may not use (8 atoms): 13 s on 4 vCPUs (AMD EPYC).", "The learned potential PET-OMat, screening and relaxations of candidate slabs, 4 runs (at most 112 atoms): from 23 s (1 face) to 4.0 min (13 faces) on 16 vCPUs (AMD EPYC), summing to 6.5 min.", "r²SCAN+rVV10 relaxation in a fixed cell, 6 runs (cell with vacuum): from 53 s (32 atoms, 18 k-points, 5 steps) to 3.2 min (48 atoms, 18 k-points, 6 steps) on 16 vCPUs (AMD EPYC), summing to 12 min.", "r²SCAN+rVV10 single point, 12 runs: from 25 s (8 atoms, 735 k-points) to 3.9 min (48 atoms, 35 k-points, cell with vacuum) on 16 vCPUs (AMD EPYC), summing to 20 min.", "r²SCAN+rVV10 single point with band energies, 3 runs (cell with vacuum): from 70 s (32 atoms, 45 k-points, bands at 14 k-points) to 2.2 min (32 atoms, 36 k-points, bands at 14 k-points) on 16 vCPUs (AMD EPYC), summing to 5.3 min.", "Together these used 12 vCPU-hours.", "These runs were for 6 cuts of its faces together."]}}